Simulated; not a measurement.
{"formula": "Cs6AtBr5", "space_group": "C2/m", "property": "refractive index and optical absorption", "method": {"name": "r²SCAN+rVV10 by independent particles, moved to HSE06's gap, without excitons, local fields, phonons or spin–orbit coupling", "program": "dft", "known_error": "In our tests on 54 crystals with direct gaps over 1.2 eV, it missed the refractive index measured below the gap by 3% on average, while Abbe numbers were about a quarter too high, and absorption near the edge was often only half the measured."}, "notes": ["If p, d or f levels of At form a band edge, spin–orbit coupling mixes them, which can brighten a weak or forbidden transition, though not one that parity forbids.", "The onsets rest on HSE06's gap, which is too narrow in such halides, and leave out excitons, which lower a real edge and so take back part of that error. In our tests on five, that gap lay from 1.5 eV under the measured edge of absorption to 0.3 above it.", "The remaining notes are on the crystal's structure and ground state.", "Nearly all the compounds of At from which the hull is built are copies of like elements' compounds, so a missing competing phase is likelier than usual.", "Spin–orbit coupling, left out unless a result names it, is strong in At. In our r²SCAN tests it raised four astatides' formation energies by 0.2 eV per At atom, lowered KAtF₄'s by as much, and narrowed the astatides' gaps by up to 0.9 eV.", "The gap in r²SCAN+rVV10 is typically 20 to 30% too narrow, by our tests.", "With spin–orbit coupling a gap in r²SCAN+rVV10 is usually too narrow, so it needn't be nearer the real one than the gap without."], "caution": "Some of these results are doubtful; see the notes after them.", "values": {"refractive_index_at_long_wavelengths": 1.65, "electronic_permittivity": 2.74, "refractive_index_at_589_nm": 1.68, "birefringence_at_long_wavelengths": 0.001, "birefringence_at_589_nm": 0.001, "abbe_number": 32, "onset_of_direct_absorption_at_1_per_μm_eV": 4.85, "onset_above_band_gap_eV": 0.07, "onset_of_direct_absorption_at_10_per_μm_eV": 5.57, "direct_absorption_at_589_nm_per_μm": 0, "efficiency_of_an_ideal_solar_cell_0.5_μm_thick_by_direct_absorption_percent": 0.0}, "structure": {"cell": {"a": 8.976, "b": 15.542, "c": 8.969, "beta": 109.58}, "sites": [["Cs", "4i", 0.2635, 0, 0.7442], ["Cs", "8j", 0.239, 0.3256, 0.7413], ["At", "2a", 0, 0, 0], ["Br", "2d", 0, 0.5, 0.5], ["Br", "4g", 0, 0.3319, 0], ["Br", "4h", 0, 0.1607, 0.5]], "relaxed_in": "r²SCAN+rVV10", "starting_structure": "a guess, made by putting other elements into another crystal's structure, with its cell estimated from like compounds, by learned potentials and a fit to DFT's volumes"}, "ground_state": {"method": "r²SCAN+rVV10", "program": "dft", "energy_above_hull_meV_per_atom": 49, "magnetic_order": "none"}, "notes_on_the_results": {"notes": ["Every transition is moved up by 0.56 eV, which makes the least direct gap 4.78 eV, as in HSE06. That is also its band gap.", "The transition across r²SCAN+rVV10's least direct gap, at Γ, is weak: its Kane energy 2|p|²/m is 0.96 eV, as a mean over polarisations. The first transition at that point whose mean Kane energy is 1 eV or more lies 0.05 eV higher.", "The polarisations' onsets lie close together: their spread, from where one reaches 1 per μm to where all do, is 0.04 eV.", "Up to 12 eV, the mean ε₂, smoothed by 0.1 eV, has peaks of 2.8 at 7.7 eV, 3.4 at 8.9 eV and 2.8 at 9.7 eV.", "Spin–orbit coupling, which is left out, narrows the least direct gap by 0.71 eV, and may move the onsets by as much."]}, "run_times": {"this_property": ["HSE06 single point with band energies (12 atoms, 12 k-points, bands at 5 k-points): 39 s on 16 vCPUs (Intel Xeon).", "r²SCAN+rVV10 single point with independent-particle optics, 2 runs (12 atoms, 36 k-points): 57 s (1 k-point for the optics, 42 empty bands) and 15 min (96 empty bands, k·p interpolation between the k-points) on 4 vCPUs (Intel Xeon).", "Together these used 73 vCPU-minutes."]}}